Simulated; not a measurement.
{"formula": "NiPd4Al", "space_group": "Cmmm", "property": "surface energy and work function", "of": {"face": "(1 1 0)", "terminations": ["Pd, with Al at 0.58 Å beneath it as cut", "Pd, with Ni at 0.57 Å beneath it as cut"]}, "method": {"name": "r²SCAN on a slab", "program": "dft", "known_error": "In our r²SCAN tests on four faces of Fe and Ni, work functions were 0.25 to 1.0 eV too low, and Fe's mean surface energy matched measurement; other magnets' are untested."}, "notes": ["The slab was started in the crystal's magnetic order, and no other was tried at the face.", "The surface stress is rough: in our test on one face of a metal, it went from 0.8 to 1.9 N/m with the mesh and the thickness.", "The moments are sizes, for each element's outermost atoms, however deep those lie. Each is within a sphere whose radius is about 0.4 of its atom's shortest bond, so a change in that bond at the face changes the value by that alone.", "The cut breaks 35.7 Pd–Pd (2.82 to 2.83 Å), 8.9 Ni–Al (2.82 Å), 8.9 Ni–Pd (2.57 Å) and 8.9 Pd–Al (2.57 Å) bonds per nm², for the two new faces together.", "The slab's two sides differ, so its energy and stress are their means, and any pair of numbers is in the order of the terminations.", "The slab is bare and stoichiometric. A learned potential (PET-OMat) chose its cut and starting positions, from which r²SCAN relaxed it, with its middle held. A reconstruction may have been missed, and no other thickness was tried.", "The remaining notes are on the crystal's structure and ground state.", "r²SCAN can give a metal moments that are too large, or that the real one lacks, and can choose the wrong order."], "structure": {"cell": {"a": 3.989, "b": 10.472, "c": 3.994}, "sites": [["Ni", "2a", 0, 0, 0], ["Pd", "4i", 0, 0.3456, 0], ["Pd", "4j", 0, 0.1541, 0.5], ["Al", "2c", 0.5, 0, 0.5]], "relaxed_in": "r²SCAN", "starting_structure": "a calculated one from the Alexandria database", "slab": {"atoms": 36, "thickness_A": 11.2, "surface_cell": {"a": 3.99, "b": 11.21, "gamma": 90.0}}}, "values": {"mean_surface_energy_J_per_m2": 1.83, "work_function_eV": [4.57, 4.55], "mean_tensile_surface_stress_averaged_over_directions_N_per_m": 1.4, "outer_atoms_move_out_from_slab_middle_A": [{"Pd": -0.09}, {"Pd": -0.15}], "moment_within_spheres_of_topmost_atoms_μB": [{"Ni": 0.87}, {"Ni": 1.21}], "their_moment_within_spheres_in_the_crystal_μB": [{"Ni": 0.89}, {"Ni": 0.89}]}, "ground_state": {"method": "r²SCAN", "program": "dft", "energy_above_hull_meV_per_atom": 6, "magnetic_order": "antiferromagnetic"}, "notes_on_the_results": {"notes": ["Another cut of this face gives 1.88 J/m², as the mean of its two sides."]}, "run_times": {"this_property": ["The learned potential PET-OMat, first guess at the structure, which DFT may not use (12 atoms): 7 s on 4 vCPUs (Intel Xeon).", "The learned potential PET-OMat, screening and relaxations of candidate slabs, 3 runs (at most 96 atoms): from 38 s (1 face) to 2.1 min (13 faces) on 16 vCPUs, summing to 4.0 min.", "r²SCAN relaxation in a fixed cell, 4 runs (spin-polarised, cell with vacuum): from 46 s (12 atoms, 100 k-points, 4 steps) to 4.5 min (36 atoms, 40 k-points, 4 steps) on 16 vCPUs, summing to 11 min.", "r²SCAN single point, 2 runs (12 atoms, spin-polarised): 94 s (1,372 k-points) and 1.8 min (196 k-points, cell with vacuum) on 4 vCPUs (Intel Xeon 6975P-C).", "r²SCAN single point, 6 runs (spin-polarised): from 23 s (12 atoms, 1,428 k-points) to 15 min (72 atoms, 35 k-points, cell with vacuum) on 16 vCPUs, summing to 25 min.", "Together these used 11 vCPU-hours.", "These runs were for 4 cuts of its faces together."]}}